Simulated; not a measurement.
{"material": "amorphous SiO₂/largely crystalline HfO₂ with an oxide layer of 50% Sn and 50% W, at 10.9×10¹⁴ cations/cm²", "family": "thinner and thicker dipole layers between amorphous silica and largely crystalline hafnia", "design": {"dopant": "W", "codopant": "Sn", "share": 50, "cations": 12}, "added_cations_1e14_per_cm2": {"Sn": 5.44, "W": 5.44}, "method": "Learned potentials made this structure. NEP89 quenched the two films, and PET-MAD relaxed them, and then, with every mass set to 25 u, melted the middle of the stack at 5000 K, held it at 3200 K for 4.5 ps, cooled it to 1400 K in 9 ps and then to 100 K, and relaxed it. r²SCAN at 500 eV (PAW, Γ point, dipole correction) then relaxed it for up to 12 steps, towards 0.12 eV/Å. Atoms tagged 0 stayed where the potentials put them, and those tagged 2 moved as one body. The undoped stacks' and crystalline oxides' values were calculated beforehand in the DFT code, with the same PAW files. A threshold shift is the vacuum step of a blank, which is the same stack with a layer of HfO₂, less this stack's. The blank's layer has as many cations as this one. What HSE06 adds to the blank is taken from a blank with eight. No cell was tested for whether bonds still join the silica to the hafnia.", "check_against_measurements": "At this dose the method failed its check. With La, Al and Y, mean shifts from the blank were 0.37 V off, where predicting no shift gives 0.29, though the three came out in the measured order. From the stack with no layer, which wasn't the check's zero, they were 0.20 V off. The measured values were interpolated or scaled from other doses, and the other elements and quantities are unchecked at this one. No measured shift was compared for Sn. No measured shift was compared for W.", "limits": "There is no silicon channel, gate metal or fixed charge, and the layer was put at the interface by hand. The potentials have no explicit long-range electrostatics. PET-MAD's energies favour large dipoles more than r²SCAN's do, so it probably exaggerates differences between layers. The slab's free faces can set its gap. The melt's height is fixed by an assumed volume for each oxide, which the added thickness mostly repeats.", "note": "This is one small glass. Its step scatters from glass to glass by 0.6 to 1.2 V, depending on the layer, so only the mean of many is a prediction. A state's shares are as the DFT code divides it among the atoms, and another division would give other shares.", "zero_of_the_shifts": "The blank only adds HfO₂ to HfO₂, which should shift nothing, yet its vacuum step lies 0.41 ± 0.05 V from that of the stack with no layer, for an unknown cause. So the zero of these shifts is unsure by about that much, and those from the blank were mostly more negative than the measured ones.", "threshold_shift_of_all_cells_V": {"mean": -0.424, "standard_error": 0.084, "cells": 115, "mean_from_the_stack_with_no_layer": -0.031}, "left_out_of_the_mean_because": "the gap was under 0.2 eV", "r2SCAN": {"vacuum_step_hafnia_less_silica_eV": -0.933, "slab_gap_eV": 0.018, "highest_filled_state_shares": {"O": 0.76, "Si": 0.01, "Hf": 0.03, "Sn": 0.19, "W": 0.0}, "lowest_empty_state_shares": {"O": 0.74, "Si": 0.01, "Hf": 0.02, "Sn": 0.22, "W": 0.0}, "threshold_shift_V": -0.951, "largest_force_left_eV_per_angstrom": 0.192, "dopants": {"Sn": {"effective_coordination_number": 4.7, "oxygen_bond_angstrom": 2.035, "share_of_its_oxygens_on_Si": 0.38, "share_of_its_oxygens_on_Hf": 0.38}, "W": {"effective_coordination_number": 5.07, "oxygen_bond_angstrom": 1.881, "share_of_its_oxygens_on_Si": 0.07, "share_of_its_oxygens_on_Hf": 0.66}}, "Si_O_Si_bridges": 42, "oxygens_on_one_Si": 12, "O_O_bonds": 0}, "structure_from_the_learned_potentials": {"cell_angstrom": [10.5, 10.5, 32.0], "elements": "O O O Si O O O Si Si Si O O O O Si O O O O O O O O O O Si Si O O O Si Si O Si O O Si O O O Si Si Si O Si O O Si O O O O O O O O Si O Si O O Si Si O Si O Si Si O Si O O O Hf O O Hf O O Hf O O O Hf O O Hf Hf Hf O O Hf Hf O O O Hf Hf O O O O O O O Hf O Hf Hf Hf O O O O O O O Hf O O Hf O O Hf O Hf O O O Hf Hf O Hf O O O O O O O O Hf Hf O O O Sn O O O O W O W O Sn O O O W O O O O O O O O O Sn O W O Sn W Sn O O W O O O Sn O O O", "tags": "100111011010110110000010100110101110001000001010011100100010110000110111221221111112122221112211212222122111121212221111221121111111212112222121111111111111111111111111111111111111111111", "positions_angstrom": [[7.168, 1.546, 12.226], [8.244, 7.063, 5.189], [1.873, 1.411, 7.008], [0.555, 1.707, 11.943], [9.701, 1.861, 12.799], [2.623, 6.229, 10.034], [1.326, 9.439, 7.277], [6.721, 5.628, 10.886], [9.778, 2.799, 9.571], [7.905, 9.722, 8.484], [7.234, 4.223, 11.524], [9.821, 8.393, 6.467], [7.401, 6.978, 11.456], [8.67, 6.317, 18.482], [4.308, 3.884, 6.397], [1.829, 2.146, 12.817], [5.844, 2.773, 10.023], [9.495, 9.501, 8.814], [7.973, 9.884, 5.274], [5.726, 4.216, 5.674], [7.394, 2.097, 5.541], [3.8, 10.243, 7.502], [9.054, 9.929, 12.665], [7.485, 3.846, 7.591], [7.161, 5.656, 9.311], [7.238, 3.66, 5.978], [0.405, 1.994, 6.758], [2.438, 2.423, 16.017], [5.087, 5.863, 11.128], [1.698, 5.361, 7.744], [2.934, 1.041, 13.276], [2.68, 9.256, 8.125], [3.559, 3.906, 10.582], [2.173, 9.844, 11.208], [8.389, 2.184, 10.105], [7.784, 0.582, 7.604], [1.443, 4.853, 6.214], [3.001, 4.612, 5.703], [0.466, 2.654, 10.632], [8.394, 4.509, 5.199], [8.338, 4.94, 8.448], [3.43, 1.327, 7.398], [1.965, 6.646, 8.683], [0.536, 7.417, 8.74], [5.775, 10.067, 16.89], [4.382, 4.26, 8.001], [9.499, 4.381, 9.399], [0.031, 8.687, 7.87], [7.431, 8.528, 7.446], [2.488, 9.716, 9.645], [3.373, 0.215, 11.914], [2.274, 0.018, 14.32], [0.649, 3.451, 6.121], [0.347, 5.81, 5.41], [7.111, 9.705, 9.86], [4.195, 2.248, 6.31], [9.213, 5.822, 5.725], [9.158, 5.789, 7.352], [3.478, 5.435, 11.128], [9.852, 1.128, 5.877], [10.368, 6.972, 12.093], [8.431, 0.88, 13.108], [8.248, 0.815, 6.05], [3.086, 7.684, 8.065], [8.273, 8.459, 6.03], [10.147, 2.132, 8.153], [1.429, 7.088, 12.599], [4.439, 3.27, 9.368], [3.798, 1.894, 8.87], [7.131, 2.653, 11.021], [2.526, 5.818, 12.399], [4.825, 0.385, 15.846], [9.22, 0.994, 24.535], [5.296, 9.831, 25.236], [5.418, 2.49, 22.775], [4.022, 2.688, 26.434], [5.495, 6.152, 24.923], [5.647, 9.468, 23.083], [9.531, 7.95, 23.956], [1.41, 4.608, 22.539], [10.022, 5.4, 22.83], [7.247, 4.334, 18.991], [2.653, 0.944, 20.564], [2.915, 7.714, 26.18], [6.772, 8.883, 12.96], [1.128, 4.364, 24.74], [5.389, 2.618, 24.893], [7.849, 0.952, 26.071], [0.458, 6.361, 24.723], [3.596, 6.655, 20.452], [4.956, 6.153, 22.826], [6.48, 0.71, 22.318], [2.675, 4.367, 26.043], [3.476, 9.669, 26.628], [8.874, 3.68, 24.261], [7.282, 6.976, 23.841], [0.057, 2.562, 25.0], [3.851, 7.79, 18.522], [6.095, 8.1, 25.725], [6.944, 5.939, 26.421], [3.882, 4.272, 24.398], [6.41, 4.337, 24.516], [6.458, 7.673, 21.242], [8.809, 9.473, 26.034], [1.221, 8.309, 25.27], [5.483, 4.046, 17.893], [0.338, 2.619, 22.888], [7.084, 6.248, 19.84], [8.749, 3.976, 22.234], [8.07, 7.573, 25.595], [0.439, 10.167, 22.56], [9.218, 2.621, 26.553], [3.806, 5.326, 18.047], [1.544, 2.697, 26.605], [1.646, 6.123, 26.484], [1.199, 0.706, 25.065], [1.349, 1.05, 17.844], [9.779, 1.109, 21.756], [7.069, 4.84, 21.544], [2.786, 8.845, 22.518], [10.307, 9.802, 24.472], [3.949, 7.742, 24.522], [8.257, 9.984, 22.093], [4.23, 0.621, 19.471], [6.233, 0.008, 26.811], [5.079, 4.32, 22.056], [1.124, 5.345, 20.63], [0.637, 7.894, 20.724], [2.052, 9.233, 18.892], [1.879, 9.619, 21.027], [0.437, 2.505, 19.055], [3.106, 4.174, 21.506], [7.982, 4.265, 25.918], [1.755, 6.474, 18.658], [6.512, 0.89, 24.507], [5.698, 7.046, 18.718], [5.788, 0.945, 20.52], [6.743, 2.704, 26.401], [9.374, 5.998, 25.931], [3.899, 0.892, 24.557], [4.1, 5.98, 26.442], [8.142, 7.958, 22.291], [2.775, 1.088, 26.204], [4.045, 9.152, 20.335], [6.865, 0.504, 17.571], [4.571, 2.168, 17.861], [2.61, 8.663, 14.996], [9.472, 10.432, 17.25], [7.59, 4.054, 14.151], [2.05, 8.363, 11.788], [8.023, 2.035, 22.209], [8.667, 4.487, 17.641], [9.614, 2.686, 17.499], [0.629, 9.898, 17.784], [10.275, 8.183, 18.404], [8.293, 1.382, 16.561], [1.144, 9.2, 16.279], [10.479, 0.575, 19.955], [4.871, 4.313, 19.942], [2.916, 5.055, 19.688], [8.391, 6.989, 14.324], [2.176, 3.449, 19.113], [1.909, 6.266, 23.342], [3.65, 7.898, 16.494], [8.901, 6.83, 20.8], [6.492, 8.835, 16.126], [0.814, 0.192, 11.402], [5.864, 6.183, 14.398], [1.373, 7.39, 14.172], [5.723, 8.821, 11.088], [9.191, 5.106, 16.039], [4.1, 2.183, 15.812], [4.746, 9.67, 18.075], [5.732, 8.154, 14.486], [7.48, 5.526, 14.994], [8.72, 7.993, 12.628], [10.235, 4.628, 18.682], [4.874, 3.79, 15.89], [0.036, 6.742, 19.482], [6.871, 5.445, 16.778], [9.792, 3.007, 20.673], [8.042, 0.922, 14.676], [4.504, 8.005, 22.085], [4.061, 8.505, 13.65], [4.141, 1.918, 13.934], [7.351, 3.12, 16.907]]}, "structure_after_r2SCAN": {"cell_angstrom": [10.5, 10.5, 32.0], "elements": "O O O Si O O O Si Si Si O O O O Si O O O O O O O O O O Si Si O O O Si Si O Si O O Si O O O Si Si Si O Si O O Si O O O O O O O O Si O Si O O Si Si O Si O Si Si O Si O O O Hf O O Hf O O Hf O O O Hf O O Hf Hf Hf O O Hf Hf O O O Hf Hf O O O O O O O Hf O Hf Hf Hf O O O O O O O Hf O O Hf O O Hf O Hf O O O Hf Hf O Hf O O O O O O O O Hf Hf O O O Sn O O O O W O W O Sn O O O W O O O O O O O O O Sn O W O Sn W Sn O O W O O O Sn O O O", "tags": "100111011010110110000010100110101110001000001010011100100010110000110111221221111112122221112211212222122111121212221111221121111111212112222121111111111111111111111111111111111111111111", "positions_angstrom": [[7.327, 1.651, 12.323], [8.244, 7.063, 5.189], [1.873, 1.411, 7.008], [0.764, 1.794, 11.938], [9.931, 1.946, 12.817], [2.604, 6.212, 10.044], [1.326, 9.439, 7.277], [6.788, 5.716, 10.881], [9.837, 2.816, 9.575], [7.905, 9.722, 8.484], [7.215, 4.289, 11.522], [9.821, 8.393, 6.467], [7.519, 7.068, 11.466], [9.251, 6.36, 18.443], [4.308, 3.884, 6.397], [2.085, 2.252, 12.757], [5.91, 2.72, 10.028], [9.495, 9.501, 8.814], [7.973, 9.884, 5.274], [5.726, 4.216, 5.674], [7.394, 2.097, 5.541], [3.8, 10.243, 7.502], [9.152, 10.033, 12.572], [7.485, 3.846, 7.591], [7.204, 5.715, 9.313], [7.238, 3.66, 5.978], [0.405, 1.994, 6.758], [2.929, 2.5, 16.038], [5.162, 6.076, 11.085], [1.698, 5.361, 7.744], [3.241, 1.187, 13.195], [2.68, 9.256, 8.125], [3.74, 3.98, 10.611], [2.377, 9.93, 11.208], [8.464, 2.214, 10.167], [7.784, 0.582, 7.604], [1.443, 4.853, 6.214], [3.001, 4.612, 5.703], [0.581, 2.669, 10.584], [8.394, 4.509, 5.199], [8.338, 4.94, 8.448], [3.43, 1.327, 7.398], [1.965, 6.646, 8.683], [0.536, 7.417, 8.74], [6.267, 10.133, 16.81], [4.382, 4.26, 8.001], [9.506, 4.39, 9.405], [0.031, 8.687, 7.87], [7.431, 8.528, 7.446], [2.52, 9.747, 9.635], [3.625, 0.319, 11.827], [2.659, 0.126, 14.257], [0.649, 3.451, 6.121], [0.347, 5.81, 5.41], [7.09, 9.662, 9.898], [4.195, 2.248, 6.31], [9.213, 5.822, 5.725], [9.158, 5.789, 7.352], [3.577, 5.516, 11.106], [9.852, 1.128, 5.877], [10.593, 7.15, 12.043], [8.645, 0.994, 13.14], [8.248, 0.815, 6.05], [3.086, 7.684, 8.065], [8.273, 8.459, 6.03], [10.147, 2.132, 8.153], [1.636, 7.201, 12.59], [4.506, 3.255, 9.362], [3.798, 1.894, 8.87], [7.192, 2.696, 11.058], [2.699, 5.913, 12.424], [5.369, 0.507, 15.755], [9.809, 1.063, 24.554], [5.886, 9.9, 25.255], [6.023, 2.553, 22.78], [4.612, 2.757, 26.452], [6.085, 6.22, 24.942], [6.268, 9.522, 23.087], [10.138, 8.014, 23.973], [2.018, 4.647, 22.57], [10.632, 5.465, 22.866], [7.789, 4.407, 18.979], [3.342, 0.988, 20.562], [3.505, 7.782, 26.199], [7.028, 8.816, 13.197], [1.717, 4.433, 24.759], [5.979, 2.687, 24.912], [8.439, 1.02, 26.09], [1.048, 6.429, 24.742], [4.2, 6.766, 20.428], [5.563, 6.211, 22.822], [7.093, 0.779, 22.338], [3.265, 4.436, 26.062], [4.066, 9.737, 26.647], [9.466, 3.76, 24.271], [7.88, 7.054, 23.853], [0.647, 2.631, 25.019], [4.457, 7.821, 18.544], [6.684, 8.168, 25.744], [7.534, 6.008, 26.439], [4.471, 4.34, 24.416], [6.999, 4.406, 24.535], [7.121, 7.738, 21.235], [9.399, 9.541, 26.052], [1.811, 8.378, 25.289], [6.026, 4.091, 17.866], [0.969, 2.675, 22.92], [7.698, 6.329, 19.811], [9.325, 4.054, 22.245], [8.66, 7.642, 25.614], [1.08, 10.243, 22.579], [9.808, 2.69, 26.572], [4.425, 5.508, 18.053], [2.134, 2.766, 26.624], [2.235, 6.191, 26.503], [1.789, 0.774, 25.084], [1.912, 1.144, 17.89], [10.388, 1.188, 21.794], [7.651, 4.899, 21.523], [3.496, 8.899, 22.463], [10.896, 9.87, 24.49], [4.539, 7.81, 24.54], [8.896, 10.04, 22.146], [4.893, 0.674, 19.434], [6.823, 0.077, 26.83], [5.683, 4.371, 22.05], [1.733, 5.429, 20.66], [1.237, 7.969, 20.77], [2.618, 9.305, 18.966], [2.467, 9.728, 21.052], [1.007, 2.619, 19.066], [3.704, 4.26, 21.52], [8.571, 4.334, 25.937], [2.333, 6.554, 18.661], [7.102, 0.959, 24.525], [6.312, 7.212, 18.718], [6.436, 0.981, 20.514], [7.333, 2.772, 26.42], [9.964, 6.066, 25.95], [4.489, 0.961, 24.576], [4.69, 6.048, 26.461], [8.793, 8.008, 22.316], [3.364, 1.156, 26.223], [4.746, 9.188, 20.272], [7.356, 0.488, 17.603], [5.109, 2.229, 17.827], [2.976, 8.763, 14.826], [10.061, 10.496, 17.229], [8.168, 4.083, 14.062], [2.352, 8.454, 11.822], [8.634, 2.114, 22.238], [9.218, 4.535, 17.646], [10.099, 2.705, 17.588], [1.21, 9.991, 17.858], [10.834, 8.267, 18.463], [8.786, 1.401, 16.622], [1.841, 9.269, 16.398], [11.102, 0.632, 19.993], [5.427, 4.364, 19.924], [3.505, 5.132, 19.695], [8.937, 6.981, 14.335], [2.764, 3.579, 19.06], [2.536, 6.328, 23.374], [4.304, 7.923, 16.142], [9.512, 6.842, 20.811], [6.981, 8.901, 16.061], [1.025, 0.25, 11.497], [6.381, 6.118, 14.353], [1.598, 7.555, 14.163], [6.017, 8.783, 11.43], [9.735, 5.066, 16.009], [4.578, 2.268, 15.746], [5.152, 9.728, 17.929], [5.875, 7.973, 14.759], [8.024, 5.512, 14.968], [8.947, 8.076, 12.69], [10.814, 4.67, 18.673], [5.365, 3.862, 15.863], [0.647, 6.831, 19.519], [7.402, 5.492, 16.754], [10.416, 3.089, 20.723], [8.397, 0.989, 14.736], [5.207, 8.047, 22.022], [4.465, 8.449, 13.472], [4.467, 2.034, 13.85], [7.874, 3.159, 16.911]]}, "run_times": ["melt and quench of 2 cells with the learned potential PET-MAD, 64 runs (186 atoms): 2,515 to 9,291 s each on 4 vCPUs (AMD EPYC, Intel Xeon).", "r²SCAN relaxation, 127 runs (186 atoms): 167 to 864 s each on 16 vCPUs (AMD EPYC, Intel Xeon).", "HSE06 single point, 4 runs (186 atoms): 613 to 890 s each on 16 vCPUs (AMD EPYC)."]}